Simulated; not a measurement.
{"formula": "Hf2SnC", "space_group": "P6_3/mmc", "property": "the thermal expansion, the Grüneisen parameter, and the volume and bulk modulus when warm", "method": {"name": "quasi-harmonic phonons, starting from the crystal as relaxed in r²SCAN", "program": "The DFT code; the learned potential PET-OMAD; the learned potential PET-MAD; the learned potential PET-OMat", "settings": {"functional": "r2SCAN", "axes": false}, "run_in": "r²SCAN", "by_quantity": ["bulk modulus: r²SCAN, Reuss's bound at 300 K", "Grüneisen parameter: r²SCAN, quasi-harmonic to first order, at 300 K", "heat capacity: r²SCAN, quasi-harmonic to first order, at constant pressure, with the electrons' part, if any, at 300 K", "linear thermal expansion: r²SCAN, quasi-harmonic to first order, at 300 K; a mean over directions", "mean linear thermal expansion: r²SCAN, quasi-harmonic to first order; a mean over directions"], "in_general": "Phonons at a few wavevectors are calculated with the crystal pulled and pushed, after relaxing it in the chosen functional. Grüneisen's relation gives the expansion, at the volume of 0 K. Further anharmonicity and magnetic disorder are left out. For 50 simple crystals at 300 K, PBEsol and r²SCAN were typically 5–10% off measurement, and one time in ten a quarter off (Adachi, 2009; Corruccini and Gniewek, 1961; others). The DFT code gives the forces and stresses. Our own scripts take the compliance and the phonons by finite differences, and sum over the modes. Learned potentials, on structures that they relaxed, usually guide the choice of wavevectors and swelling.", "caveats": ["Learned potentials only chose its wavevectors and screened its stability.", "This first-order formula was chosen here over the full quasi-harmonic one because it matched measured expansions better, and this crystal may have been among those compared."]}, "structure": {"cell": {"a": 3.329, "c": 14.432}, "sites": [["Hf", "4f", "1/3", "2/3", 0.585], ["Sn", "2c", "1/3", "2/3", 0.25], ["C", "2a", 0, 0, 0]], "relaxed_in": "r²SCAN", "starting_structure": "a calculated one from the Materials Project"}, "values": {"mean_linear_thermal_expansion_at_300_K_by_r²SCAN_in_10⁻⁶/K": 7.4, "mean_linear_thermal_expansion_from_300_to_1000_K_by_r²SCAN_in_10⁻⁶/K": 8.1, "mean_Grüneisen_parameter_at_300_K_by_r²SCAN": 1.54, "thermal_pressure_coefficient_at_300_K_by_r²SCAN_in_MPa/K": 3.21, "Reuss_bulk_modulus_at_300_K_by_r²SCAN_in_GPa": "142.1 (and 146.9 at 0 K without vibrations)", "heat_capacity_at_constant_pressure_at_300_K_by_r²SCAN_in_J/(K·mol_of_atoms)": 22.0, "volume_at_300_K_with_vibrations_by_r²SCAN_in_Å³_per_atom": "17.46 (and 17.32 without them)", "mean_linear_thermal_expansion_at_300_K_in_the_full_quasi-harmonic_approximation_by_r²SCAN_in_10⁻⁶/K": 7.7, "share_of_the_positive_part_of_the_expansion_at_300_K_that_modes_with_a_negative_Grüneisen_parameter_cancel_by_r²SCAN_in_%": 0}, "notes_on_the_results": {"notes": ["Thermal expansion, quasi-harmonic to first order, in the DFT code with r²SCAN. The phonons are frozen waves at 2 special wavevectors, in supercells of up to 32 atoms, with the crystal pulled and pushed by up to 0.8%. The wavevectors were chosen by the learned potentials PET-OMAD and PET-MAD, which give 8.4 and 8.0 × 10⁻⁶/K for the mean coefficient, on structures that the potentials relaxed and DFT didn't. In our tests such a set typically missed a denser one's mean coefficient by 1%, and one time in ten by 4%.", "At 300 K the mean linear coefficient is 7.4 × 10⁻⁶/K. The mean coefficient is 5.0 at 100 K, 6.7 at 200 K, 7.8 at 400 K, 8.0 at 500 K, 8.3 at 700 K, 8.4 at 1000 K and 8.6 at 1300 K, and averages 8.1 from 300 to 1000 K. The modes and the stiffness are kept as at 0 K, so a real crystal's coefficient usually rises further when hot.", "At 300 K the coefficient is the mean Grüneisen parameter, 1.54, times the heat capacity, 2.08 J/(K cm³), over three times the bulk modulus, 144.7 GPa by Reuss's bound, all at the volume that zero-point motion gives at 0 K. The first two multiply to the thermal pressure coefficient, by which the pressure rises at fixed volume: 3.21 MPa/K. The full quasi-harmonic approximation, which lets the crystal soften as it swells and here, as a simplification, takes each frequency as a straight line in the strain, gives 7.7 × 10⁻⁶/K, which is no surer.", "The lowest third of the modes, at 99 cm⁻¹ on average and with 50% of their kinetic energy on Hf, have a Grüneisen parameter of 1.67, and add 3.0 × 10⁻⁶/K to the mean coefficient. For the middle third (151 cm⁻¹, 82% on Hf) those are 1.54 and 2.7, and for the highest (472 cm⁻¹, 74% on C) 1.37 and 1.6. In our test, a finer set of wavevectors typically moved such a parameter by under 0.1, but by up to 0.4, and a frequency by up to 6%. The electrons add 0.1 × 10⁻⁶/K to the mean coefficient. No mode at these wavevectors has a negative Grüneisen parameter.", "Zero-point motion changes the static crystal's volume by +0.39%, and warming to 300 K by a further +0.46%, which makes 17.46 Å³ per atom. That takes the bulk modulus from the static crystal's 146.9 GPa to 142.1. The heat capacity at 300 K is 21.8 J/(K·mol of atoms) at constant volume, and 22.0 at constant pressure. Of each, 0.2 is the electrons'.", "The calculated modes' frequencies follow, in cm⁻¹ at the volume of 0 K, with each one's Grüneisen parameter under an even pressure in brackets. At q = (1/4, 0, 1/2), which stands for 50.0% of the zone: 2 × 68 (1.88), 2 × 77 (1.41), 2 × 98 (1.87), 2 × 108 (1.20), 2 × 121 (2.00), 2 × 135 (1.26), 2 × 143 (1.39), 2 × 168 (1.58), 2 × 191 (1.65), 2 × 526 (1.16), 2 × 574 (1.20), 2 × 587 (1.14). At q = (1/4, 1/4, 1/2), which stands for 50.0% of the zone: 2 × 87 (2.05), 2 × 108 (1.57), 2 × 125 (1.34), 2 × 132 (1.77), 2 × 135 (1.74), 2 × 152 (1.53), 2 × 165 (1.47), 2 × 180 (1.52), 2 × 181 (1.75), 2 × 524 (1.18), 2 × 594 (1.32), 2 × 597 (1.16). Here q is in the reciprocal axes of the conventional cell.", "In DFT the crystal is stable at the wavevectors that were calculated, near the volume that zero-point motion gives it, and hasn't been tested elsewhere. The electrons are smeared by 0.25 eV, which can hide an instability that comes from states near the Fermi level. The crystal is stable throughout the zone in the learned potentials PET-OMAD, PET-MAD and PET-OMat, on structures that the potentials relaxed and DFT didn't. Left out are defects, melting and other changes of phase, and any anharmonicity beyond the modes' shift with strain."], "on_the_method": {"caveats": ["The wavevectors were chosen by the learned potentials PET-OMAD and PET-MAD, which give 8.4 and 8.0 × 10⁻⁶/K for the mean coefficient, on structures that the potentials relaxed and DFT didn't. In our tests such a set typically missed a denser one's mean coefficient by 1%, and one time in ten by 4%.", "For the middle third (151 cm⁻¹, 82% on Hf) those are 1.54 and 2.7, and for the highest (472 cm⁻¹, 74% on C) 1.37 and 1.6. In our test, a finer set of wavevectors typically moved such a parameter by under 0.1, but by up to 0.4, and a frequency by up to 6%."]}}, "run_times": {"this_calculation": ["The learned potential PET-OMAD, relaxation, and quasi-harmonic phonons in supercells (8-atom unit cell): 82 s on 4 vCPUs (AMD EPYC).", "The learned potential PET-MAD, relaxation, and quasi-harmonic phonons in supercells (8-atom unit cell): 1.7 min on 4 vCPUs (AMD EPYC).", "The learned potential PET-OMat, relaxation, and quasi-harmonic phonons in supercells (8-atom unit cell): 78 s on 4 vCPUs (AMD EPYC).", "r²SCAN single point, 10 runs (8 atoms, 900 k-points): 14 to 16 s each on 4 vCPUs (AMD EPYC), summing to 2.5 min.", "r²SCAN single point, 14 runs (32 atoms, 60 k-points): 49 s to 2.7 min each on 16 vCPUs, summing to 17 min.", "Together these used 5.1 vCPU-hours."]}}